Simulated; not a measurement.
{"formula": "BaTiO3", "space_group": "C2/m", "property": "spin–orbit splittings at the band edges", "method": {"name": "r²SCAN with spin–orbit coupling", "program": "dft", "known_error": "In our tests on 11 semiconductors with no atom heavier than tellurium, r²SCAN's split-off energies were typically 5% under the measured ones (in Carrier and Wei, arXiv:cond-mat/0403409), while its gaps are usually too narrow, and its spin splittings have had only one test against measurement (Sakano et al., arXiv:1205.3005)."}, "notes": ["The bands, and so the gap, were made self-consistent with spin–orbit coupling, with no atom moved.", "The crystal has an inversion, which with time reversal keeps every level twofold, so no band's spins are split.", "Coordinates of k are in the reciprocal axes of the conventional cell.", "The remaining notes are on the crystal's structure and ground state.", "The crystal lies 118 meV per atom above another structure of this formula, a measured one (COD 9016624) in space group R3m.", "In a wide-gap oxide of Ti, V, Nb, Ta, Mo or W, the gap in r²SCAN is typically 0 to 15% below the measured edge of absorption, by our tests."], "structure": {"cell": {"a": 14.246, "b": 3.836, "c": 6.575, "beta": 113.73}, "sites": [["Ba", "4i", 0.105, 0, 0.2774], ["Ti", "4i", 0.3335, 0, 0.1622], ["O", "4i", 0.1906, 0, 0.9263], ["O", "4i", 0.3232, 0, 0.4232], ["O", "4i", 0.4593, 0, 0.1662]], "relaxed_in": "r²SCAN", "starting_structure": "a calculated one from the Alexandria database"}, "values": {"r²SCAN_gap_without_the_coupling_eV": 4.14, "r²SCAN_gap_with_the_coupling_eV": 4.14, "valence_top_at": "near k = (0, 0.33, 0)", "conduction_bottom_at": "near k = (0.98, 0.44, 0)", "valence_spin_splitting_meV": 0, "valence_spin_splitting_coefficient_α_eV_Å": 0, "conduction_spin_splitting_meV": 0, "conduction_spin_splitting_coefficient_α_eV_Å": 0}, "measured": ["Measured on BaTiO3 (perovskite, P4mm): band gap 3.3 eV (approximate).", "Measured on BaTiO3 (P4mm): band gap 3.05 eV (approximate value).", "Measured on BaTiO3 (P4mm): band gap 3.2 eV (undoped)."], "ground_state": {"method": "r²SCAN", "program": "dft", "energy_above_hull_meV_per_atom": 118, "magnetic_order": "none"}, "notes_on_the_results": {"notes": ["Without the coupling, neither edge is a threefold level that lies clear of the other bands, so no split-off energy is given."]}, "run_times": {"this_property": ["r²SCAN+SOC single point with band energies (10 atoms, 60 k-points, with a search for the band edges over many further k-points): 10 s on 16 vCPUs (AMD EPYC)."]}}